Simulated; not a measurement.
{"material": "amorphous Be₂Ta₂O₇ on GaN", "family": "amorphous insulators on GaN and silicon carbide", "design": {"channel": "GaN", "host": "Ta", "guest": "Be", "share": 0.5, "nitrogen": 0}, "what": "one periodic stack of amorphous Be₂Ta₂O₇ and GaN(0001), with two interfaces", "formula": "Be22Ga120Ta22H18N120O86", "method": "Quenched from the melt with the learned potential PET-MAD, and partly relaxed in r²SCAN with the channel's inner planes held. The barriers use this stack's line-up, HSE06 edges for the channel, and dielectric-dependent PBE0 edges for the vibrating glass. The channel is two mirrored halves, whose backs are capped with hydrogen and face each other across a gap.", "check_against_measurements": {"summary": "Barriers for holes were compared with 18 photoemission values from three groups, mostly of simple oxides on GaN. A change of insulator within one group's values was 0.63 eV off, against 1.03 eV for predicting no change, but among the metal oxides alone it was hardly better than predicting no change. Barriers for electrons failed the same check (1.6 eV off, no better than no change), and oxynitrides, the interface's own dipole and the other properties are unchecked.", "properties": {"barrier for holes": {"bar": "missed, with an error in a change of 0.63 eV, where 0.5 was allowed and predicting no change gives 1.03", "least_change_taken_as_resolved": "0.65 eV"}}, "failed": {"barrier for electrons": "an error in a change of 1.63 eV, against a bar of 0.50 and 1.60 for predicting no change"}}, "known_limit": "Against 12 measured cases on GaN and SiC, ten of this method's conduction edges were within about 0.8 eV, as often high as low. MgO's was about 3 eV too low, and that of an oxide of Al and Ti 1.5 eV too high. So a change in the barrier for electrons between insulators was no better than predicting none.", "caveats": ["By our own rule, a cell is partly crystallised if its cations' strongest Bragg peak is over half a perfect crystal's. Glassy ones have 0.15 to 0.4 of it, and some lie between.", "The hybrid's gaps of these glasses can miss those of real films by about 2 eV either way. Silica's is 9.9 eV against a measured 8.9 (Afanas'ev and Stesmans, 2000), and MgO's barriers on GaN are 2.3 eV for holes and 0.1 for electrons, against a measured 1.2 and 2.8 (Supardan and colleagues, 2019)."], "against_photoemission": "This very pair wasn't compared. In the check's Ta₂O₅ on GaN, the insulator's conduction edge over the channel's valence edge is 0.78 eV above one group's measured value, and the barrier for holes is 0.44 eV above one group's measured value. This design may miss by another amount.", "quench_ps": 13.8, "partly_crystallised": false, "strongest_bragg_peak_of_the_cations": 0.184, "barriers_ev": {"electrons": 1.791, "holes": 1.253}, "r2scan_gap_at_one_k_point_ev": 2.277, "largest_force_left_ev_angstrom": 0.05, "structure_from_learned_potential": {"lattice_angstrom": [[9.567, 5.524, 0.0], [-9.567, 5.524, 0.0], [0.0, 0.0, 45.897]], "sites_fractional": [["Ga", 0.0054, 0.5008, 0.6112], ["Ga", 0.1738, 0.8475, 0.6132], ["Ga", 0.9943, 0.9908, 0.613], ["Ga", 0.1585, 0.3153, 0.615], ["Ga", 0.3334, 0.6628, 0.6093], ["Ga", 0.3372, 0.1702, 0.6081], ["Ga", 0.4996, 0.4984, 0.6117], ["Ga", 0.6605, 0.827, 0.6121], ["Ga", 0.4942, 0.9898, 0.6083], ["Ga", 0.667, 0.332, 0.6082], ["Ga", 0.8323, 0.663, 0.6117], ["Ga", 0.8253, 0.1594, 0.6137], ["N", 0.1697, 0.6745, 0.5985], ["N", 0.3361, 0.0035, 0.5956], ["N", 0.1602, 0.1557, 0.5969], ["N", 0.3255, 0.4866, 0.5983], ["N", 0.4995, 0.8258, 0.5948], ["N", 0.5028, 0.3372, 0.5957], ["N", 0.6671, 0.6654, 0.5973], ["N", 0.8303, 0.9952, 0.5994], ["N", 0.6632, 0.1618, 0.5971], ["N", 0.8386, 0.4998, 0.5972], ["N", 0.0002, 0.8292, 0.598], ["N", 0.9956, 0.3259, 0.5996], ["Ga", 0.1673, 0.6688, 0.5553], ["Ga", 0.333, 0.9999, 0.5538], ["Ga", 0.1649, 0.1654, 0.5549], ["Ga", 0.3319, 0.4968, 0.5555], ["Ga", 0.5004, 0.8319, 0.5535], ["Ga", 0.5002, 0.3345, 0.5538], ["Ga", 0.6667, 0.6668, 0.555], ["Ga", 0.8332, 0.9992, 0.5558], ["Ga", 0.6668, 0.1659, 0.5545], ["Ga", 0.835, 0.5011, 0.5546], ["Ga", 0.0005, 0.8332, 0.5554], ["Ga", 0.9997, 0.3317, 0.556], ["N", 0.0, 0.5, 0.5408], ["N", 0.1667, 0.8333, 0.5408], ["N", 0.0, 0.0, 0.5408], ["N", 0.1667, 0.3333, 0.5408], ["N", 0.3333, 0.6667, 0.5408], ["N", 0.3333, 0.1667, 0.5408], ["N", 0.5, 0.5, 0.5408], ["N", 0.6667, 0.8333, 0.5408], ["N", 0.5, 0.0, 0.5408], ["N", 0.6667, 0.3333, 0.5408], ["N", 0.8333, 0.6667, 0.5408], ["N", 0.8333, 0.1667, 0.5408], ["Ga", 0.0, 0.5, 0.4981], ["Ga", 0.1667, 0.8333, 0.4981], ["Ga", 0.0, 0.0, 0.4981], ["Ga", 0.1667, 0.3333, 0.4981], ["Ga", 0.3333, 0.6667, 0.4981], ["Ga", 0.3333, 0.1667, 0.4981], ["Ga", 0.5, 0.5, 0.4981], ["Ga", 0.6667, 0.8333, 0.4981], ["Ga", 0.5, 0.0, 0.4981], ["Ga", 0.6667, 0.3333, 0.4981], ["Ga", 0.8333, 0.6667, 0.4981], ["Ga", 0.8333, 0.1667, 0.4981], ["N", 0.1667, 0.6667, 0.4842], ["N", 0.3333, 1.0, 0.4842], ["N", 0.1667, 0.1667, 0.4842], ["N", 0.3333, 0.5, 0.4842], ["N", 0.5, 0.8333, 0.4842], ["N", 0.5, 0.3333, 0.4842], ["N", 0.6667, 0.6667, 0.4842], ["N", 0.8333, 1.0, 0.4842], ["N", 0.6667, 0.1667, 0.4842], ["N", 0.8333, 0.5, 0.4842], ["N", 0.0, 0.8333, 0.4842], ["N", 1.0, 0.3333, 0.4842], ["Ga", 0.1667, 0.6667, 0.4416], ["Ga", 0.3333, 1.0, 0.4416], ["Ga", 0.1667, 0.1667, 0.4416], ["Ga", 0.3333, 0.5, 0.4416], ["Ga", 0.5, 0.8333, 0.4416], ["Ga", 0.5, 0.3333, 0.4416], ["Ga", 0.6667, 0.6667, 0.4416], ["Ga", 0.8333, 1.0, 0.4416], ["Ga", 0.6667, 0.1667, 0.4416], ["Ga", 0.8333, 0.5, 0.4416], ["Ga", 0.0, 0.8333, 0.4416], ["Ga", 1.0, 0.3333, 0.4416], ["N", 0.0, 0.5, 0.4276], ["N", 0.1667, 0.8333, 0.4276], ["N", 0.0, 0.0, 0.4276], ["N", 0.1667, 0.3333, 0.4276], ["N", 0.3333, 0.6667, 0.4276], ["N", 0.3333, 0.1667, 0.4276], ["N", 0.5, 0.5, 0.4276], ["N", 0.6667, 0.8333, 0.4276], ["N", 0.5, 0.0, 0.4276], ["N", 0.6667, 0.3333, 0.4276], ["N", 0.8333, 0.6667, 0.4276], ["N", 0.8333, 0.1667, 0.4276], ["Ga", 0.0, 0.5, 0.385], ["Ga", 0.1667, 0.8333, 0.385], ["Ga", 0.0, 0.0, 0.385], ["Ga", 0.1667, 0.3333, 0.385], ["Ga", 0.3333, 0.6667, 0.385], ["Ga", 0.3333, 0.1667, 0.385], ["Ga", 0.5, 0.5, 0.385], ["Ga", 0.6667, 0.8333, 0.385], ["Ga", 0.5, 0.0, 0.385], ["Ga", 0.6667, 0.3333, 0.385], ["Ga", 0.8333, 0.6667, 0.385], ["Ga", 0.8333, 0.1667, 0.385], ["N", 0.1667, 0.6667, 0.371], ["N", 0.3333, 1.0, 0.371], ["N", 0.1667, 0.1667, 0.371], ["N", 0.3333, 0.5, 0.371], ["N", 0.5, 0.8333, 0.371], ["N", 0.5, 0.3333, 0.371], ["N", 0.6667, 0.6667, 0.371], ["N", 0.8333, 1.0, 0.371], ["N", 0.6667, 0.1667, 0.371], ["N", 0.8333, 0.5, 0.371], ["N", 0.0, 0.8333, 0.371], ["N", 1.0, 0.3333, 0.371], ["H", 0.3333, 1.0, 0.3488], ["H", 0.1667, 0.1667, 0.3488], ["H", 0.3333, 0.5, 0.3488], ["H", 0.5, 0.8333, 0.3488], ["H", 0.6667, 0.6667, 0.3488], ["H", 0.6667, 0.1667, 0.3488], ["H", 0.8333, 0.5, 0.3488], ["H", 0.0, 0.8333, 0.3488], ["H", 1.0, 0.3333, 0.3488], ["Ga", 0.0076, 0.5068, 0.9988], ["Ga", 0.1796, 0.8393, 0.0012], ["Ga", 0.0093, 0.0057, 0.002], ["Ga", 0.172, 0.3366, 0.9994], ["Ga", 0.3492, 0.6667, 0.9984], ["Ga", 0.3401, 0.1709, 0.0026], ["Ga", 0.5143, 0.5032, 0.001], ["Ga", 0.6782, 0.8376, 0.9994], ["Ga", 0.508, 0.0048, 0.0008], ["Ga", 0.6767, 0.3365, 0.0001], ["Ga", 0.8466, 0.6732, 0.9995], ["Ga", 0.838, 0.166, 0.0024], ["N", 0.18, 0.6689, 0.0124], ["N", 0.3422, 0.0042, 0.0151], ["N", 0.1735, 0.1727, 0.0145], ["N", 0.3419, 0.4988, 0.0138], ["N", 0.5102, 0.8378, 0.0128], ["N", 0.5095, 0.3343, 0.0143], ["N", 0.6805, 0.6742, 0.0144], ["N", 0.8403, 0.0011, 0.0152], ["N", 0.6722, 0.1691, 0.0153], ["N", 0.8408, 0.506, 0.0137], ["N", 0.0117, 0.8382, 0.0145], ["N", 0.0045, 0.3381, 0.0131], ["Ga", 0.1687, 0.6665, 0.0558], ["Ga", 0.3344, 0.0002, 0.0572], ["Ga", 0.1672, 0.1678, 0.057], ["Ga", 0.3343, 0.4998, 0.0563], ["Ga", 0.5014, 0.8337, 0.056], ["Ga", 0.5018, 0.3339, 0.0568], ["Ga", 0.6691, 0.6683, 0.0566], ["Ga", 0.8334, 0.9993, 0.0572], ["Ga", 0.6669, 0.167, 0.0571], ["Ga", 0.8342, 0.5011, 0.0563], ["Ga", 0.001, 0.8335, 0.0568], ["Ga", 0.0008, 0.3345, 0.0562], ["N", 0.0, 0.5, 0.0705], ["N", 0.1667, 0.8333, 0.0705], ["N", 0.0, 0.0, 0.0705], ["N", 0.1667, 0.3333, 0.0705], ["N", 0.3333, 0.6667, 0.0705], ["N", 0.3333, 0.1667, 0.0705], ["N", 0.5, 0.5, 0.0705], ["N", 0.6667, 0.8333, 0.0705], ["N", 0.5, 0.0, 0.0705], ["N", 0.6667, 0.3333, 0.0705], ["N", 0.8333, 0.6667, 0.0705], ["N", 0.8333, 0.1667, 0.0705], ["Ga", 0.0, 0.5, 0.1132], ["Ga", 0.1667, 0.8333, 0.1132], ["Ga", 0.0, 0.0, 0.1132], ["Ga", 0.1667, 0.3333, 0.1132], ["Ga", 0.3333, 0.6667, 0.1132], ["Ga", 0.3333, 0.1667, 0.1132], ["Ga", 0.5, 0.5, 0.1132], ["Ga", 0.6667, 0.8333, 0.1132], ["Ga", 0.5, 0.0, 0.1132], ["Ga", 0.6667, 0.3333, 0.1132], ["Ga", 0.8333, 0.6667, 0.1132], ["Ga", 0.8333, 0.1667, 0.1132], ["N", 0.1667, 0.6667, 0.1271], ["N", 0.3333, 1.0, 0.1271], ["N", 0.1667, 0.1667, 0.1271], ["N", 0.3333, 0.5, 0.1271], ["N", 0.5, 0.8333, 0.1271], ["N", 0.5, 0.3333, 0.1271], ["N", 0.6667, 0.6667, 0.1271], ["N", 0.8333, 1.0, 0.1271], ["N", 0.6667, 0.1667, 0.1271], ["N", 0.8333, 0.5, 0.1271], ["N", 0.0, 0.8333, 0.1271], ["N", 1.0, 0.3333, 0.1271], ["Ga", 0.1667, 0.6667, 0.1698], ["Ga", 0.3333, 1.0, 0.1698], ["Ga", 0.1667, 0.1667, 0.1698], ["Ga", 0.3333, 0.5, 0.1698], ["Ga", 0.5, 0.8333, 0.1698], ["Ga", 0.5, 0.3333, 0.1698], ["Ga", 0.6667, 0.6667, 0.1698], ["Ga", 0.8333, 1.0, 0.1698], ["Ga", 0.6667, 0.1667, 0.1698], ["Ga", 0.8333, 0.5, 0.1698], ["Ga", 0.0, 0.8333, 0.1698], ["Ga", 1.0, 0.3333, 0.1698], ["N", 0.0, 0.5, 0.1837], ["N", 0.1667, 0.8333, 0.1837], ["N", 0.0, 0.0, 0.1837], ["N", 0.1667, 0.3333, 0.1837], ["N", 0.3333, 0.6667, 0.1837], ["N", 0.3333, 0.1667, 0.1837], ["N", 0.5, 0.5, 0.1837], ["N", 0.6667, 0.8333, 0.1837], ["N", 0.5, 0.0, 0.1837], ["N", 0.6667, 0.3333, 0.1837], ["N", 0.8333, 0.6667, 0.1837], ["N", 0.8333, 0.1667, 0.1837], ["Ga", 0.0, 0.5, 0.2263], ["Ga", 0.1667, 0.8333, 0.2263], ["Ga", 0.0, 0.0, 0.2263], ["Ga", 0.1667, 0.3333, 0.2263], ["Ga", 0.3333, 0.6667, 0.2263], ["Ga", 0.3333, 0.1667, 0.2263], ["Ga", 0.5, 0.5, 0.2263], ["Ga", 0.6667, 0.8333, 0.2263], ["Ga", 0.5, 0.0, 0.2263], ["Ga", 0.6667, 0.3333, 0.2263], ["Ga", 0.8333, 0.6667, 0.2263], ["Ga", 0.8333, 0.1667, 0.2263], ["N", 0.1667, 0.6667, 0.2403], ["N", 0.3333, 1.0, 0.2403], ["N", 0.1667, 0.1667, 0.2403], ["N", 0.3333, 0.5, 0.2403], ["N", 0.5, 0.8333, 0.2403], ["N", 0.5, 0.3333, 0.2403], ["N", 0.6667, 0.6667, 0.2403], ["N", 0.8333, 1.0, 0.2403], ["N", 0.6667, 0.1667, 0.2403], ["N", 0.8333, 0.5, 0.2403], ["N", 0.0, 0.8333, 0.2403], ["N", 1.0, 0.3333, 0.2403], ["H", 0.3333, 1.0, 0.2625], ["H", 0.1667, 0.1667, 0.2625], ["H", 0.3333, 0.5, 0.2625], ["H", 0.5, 0.8333, 0.2625], ["H", 0.6667, 0.6667, 0.2625], ["H", 0.6667, 0.1667, 0.2625], ["H", 0.8333, 0.5, 0.2625], ["H", 0.0, 0.8333, 0.2625], ["H", 1.0, 0.3333, 0.2625], ["O", 0.9749, 0.524, 0.8727], ["O", 0.0307, 0.9382, 0.7456], ["O", 0.7964, 0.1182, 0.9636], ["Ta", 0.6549, 0.4751, 0.6737], ["Ta", 0.202, 0.3659, 0.9205], ["Be", 0.4175, 0.988, 0.7812], ["Be", 0.7602, 0.5918, 0.8962], ["O", 0.6648, 0.0207, 0.9084], ["O", 0.7341, 0.4448, 0.9028], ["O", 0.7984, 0.489, 0.6989], ["Ta", 0.1922, 0.5743, 0.6778], ["Be", 0.8649, 0.4201, 0.9445], ["O", 0.8852, 0.3538, 0.7555], ["Be", 0.5799, 0.7406, 0.715], ["O", 0.2149, 0.4274, 0.694], ["O", 0.9957, 0.9499, 0.6542], ["O", 0.0776, 0.2896, 0.7491], ["Ta", 0.6109, 0.9703, 0.6733], ["Be", 0.3353, 0.9141, 0.669], ["O", 0.0534, 0.5115, 0.6503], ["O", 0.0584, 0.3725, 0.8054], ["O", 0.7748, 0.1829, 0.8102], ["O", 0.6444, 0.6397, 0.8268], ["O", 0.5769, 0.5217, 0.9637], ["O", 0.8502, 0.3155, 0.9184], ["Ta", 0.0924, 0.7674, 0.8132], ["O", 0.436, 0.1347, 0.8582], ["O", 0.5334, 0.9507, 0.7888], ["O", 0.7345, 0.2847, 0.863], ["O", 0.7093, 0.902, 0.8096], ["O", 0.8173, 0.591, 0.754], ["O", 0.1265, 0.2016, 0.901], ["Be", 0.0811, 0.2733, 0.6849], ["O", 0.7567, 0.1077, 0.652], ["Be", 0.1082, 0.0526, 0.891], ["Be", 0.4612, 0.5656, 0.7638], ["O", 0.367, 0.8228, 0.8883], ["O", 0.7236, 0.3256, 0.9615], ["O", 0.5537, 0.4875, 0.7784], ["Ta", 0.6559, 0.8935, 0.7698], ["O", 0.509, 0.03, 0.9599], ["O", 0.3996, 0.4577, 0.7382], ["Be", 0.6951, 0.793, 0.8331], ["Ta", 0.6911, 0.1529, 0.9381], ["O", 0.991, 0.7777, 0.6995], ["Be", 0.9539, 0.9321, 0.7793], ["O", 0.9918, 0.0003, 0.9621], ["O", 0.6824, 0.2169, 0.7117], ["O", 0.3021, 0.9767, 0.8056], ["Ta", 0.5285, 0.6235, 0.9368], ["Ta", 0.5623, 0.8787, 0.8813], ["Be", 0.0603, 0.7005, 0.947], ["O", 0.7057, 0.6951, 0.7098], ["O", 0.057, 0.5653, 0.7097], ["O", 0.2953, 0.2091, 0.758], ["O", 0.9504, 0.2936, 0.693], ["O", 0.5159, 0.1648, 0.9158], ["O", 0.6694, 0.3678, 0.8156], ["O", 0.4482, 0.917, 0.6454], ["O", 0.6683, 0.3601, 0.6473], ["Ta", 0.8598, 0.7486, 0.7331], ["Ta", 0.8726, 0.8483, 0.9396], ["O", 0.219, 0.023, 0.9095], ["O", 0.9173, 0.7216, 0.9586], ["Be", 0.8526, 0.3992, 0.8886], ["O", 0.181, 0.509, 0.9032], ["O", 0.6135, 0.8121, 0.6521], ["O", 0.5395, 0.4119, 0.8642], ["Ta", 0.1759, 0.6651, 0.884], ["O", 0.0152, 0.8735, 0.802], ["Be", 0.4892, 0.6529, 0.6627], ["O", 0.3398, 0.208, 0.6472], ["Ta", 0.2963, 0.1074, 0.8326], ["Ta", 0.4859, 0.1614, 0.7187], ["Be", 0.4366, 0.3534, 0.7532], ["O", 0.1158, 0.2354, 0.6524], ["O", 0.3944, 0.4407, 0.9202], ["O", 0.7158, 0.8424, 0.8654], ["O", 0.1346, 0.7774, 0.8534], ["O", 0.998, 0.5391, 0.9591], ["O", 0.2132, 0.9301, 0.6516], ["Ta", 0.1885, 0.0922, 0.6699], ["Ta", 0.1192, 0.1434, 0.7447], ["O", 0.3282, 0.1551, 0.9623], ["Ta", 0.8688, 0.3716, 0.7144], ["O", 0.5652, 0.3236, 0.7468], ["O", 0.6476, 0.9052, 0.7075], ["O", 0.2387, 0.767, 0.686], ["O", 0.4262, 0.0428, 0.7504], ["Be", 0.6485, 0.0151, 0.8171], ["O", 0.9416, 0.9207, 0.9017], ["O", 0.7001, 0.8178, 0.9582], ["O", 0.3688, 0.5594, 0.7916], ["O", 0.4489, 0.6419, 0.6961], ["O", 0.5368, 0.7242, 0.7501], ["O", 0.7787, 0.0713, 0.756], ["O", 0.367, 0.2914, 0.8193], ["O", 0.8477, 0.6819, 0.871], ["Be", 0.9377, 0.7971, 0.6677], ["O", 0.3393, 0.6296, 0.6486], ["O", 0.5119, 0.3361, 0.6948], ["O", 0.4096, 0.6554, 0.9611], ["O", 0.7993, 0.8312, 0.7644], ["O", 0.8287, 0.664, 0.6521], ["O", 0.5321, 0.5363, 0.6519], ["O", 0.2489, 0.6035, 0.846], ["Be", 0.7416, 0.285, 0.8274], ["O", 0.0003, 0.0939, 0.782], ["Ta", 0.3308, 0.0271, 0.9382], ["Be", 0.3593, 0.4958, 0.7102], ["Be", 0.8242, 0.8062, 0.8797], ["Ta", 0.5824, 0.2864, 0.8815], ["O", 0.5764, 0.9708, 0.8469], ["Be", 0.0926, 0.7167, 0.7013], ["Ta", 0.5615, 0.4511, 0.8204], ["O", 0.1855, 0.6897, 0.7898], ["O", 0.2895, 0.084, 0.7019], ["O", 0.7205, 0.6796, 0.9163], ["O", 0.1001, 0.1527, 0.7024], ["O", 0.9331, 0.6046, 0.8212], ["O", 0.1018, 0.7125, 0.9146], ["O", 0.1534, 0.339, 0.9597], ["Be", 0.934, 0.6245, 0.8557], ["Be", 0.6671, 0.4654, 0.76], ["O", 0.4722, 0.0162, 0.6904], ["Ta", 0.9256, 0.2316, 0.7779], ["Ta", 0.2157, 0.5521, 0.8079], ["O", 0.5107, 0.7082, 0.9023], ["O", 0.2028, 0.852, 0.9603], ["O", 0.1473, 0.0552, 0.8562]]}, "structure_after_r2scan": {"lattice_angstrom": [[9.567, 5.524, 0.0], [-9.567, 5.524, 0.0], [0.0, 0.0, 45.897]], "sites_fractional": [["Ga", 0.0005, 0.5016, 0.6106], ["Ga", 0.1695, 0.8483, 0.6131], ["Ga", 0.9898, 0.991, 0.6128], ["Ga", 0.1546, 0.3166, 0.6148], ["Ga", 0.3286, 0.6637, 0.6097], ["Ga", 0.3325, 0.1707, 0.6085], ["Ga", 0.4951, 0.4992, 0.6114], ["Ga", 0.6558, 0.8272, 0.6124], ["Ga", 0.49, 0.9901, 0.6083], ["Ga", 0.663, 0.3321, 0.6082], ["Ga", 0.8283, 0.6637, 0.6117], ["Ga", 0.8213, 0.1596, 0.614], ["N", 0.1659, 0.6752, 0.5983], ["N", 0.3324, 0.0045, 0.5957], ["N", 0.156, 0.1564, 0.5969], ["N", 0.322, 0.4883, 0.5983], ["N", 0.4954, 0.8261, 0.595], ["N", 0.4986, 0.3373, 0.5959], ["N", 0.6634, 0.6663, 0.5974], ["N", 0.8259, 0.9953, 0.5995], ["N", 0.6596, 0.1621, 0.5973], ["N", 0.8338, 0.5002, 0.597], ["N", 0.9961, 0.8297, 0.598], ["N", 0.9919, 0.3268, 0.5995], ["Ga", 0.167, 0.669, 0.5553], ["Ga", 0.3327, 0.0002, 0.5539], ["Ga", 0.1644, 0.1655, 0.5549], ["Ga", 0.3314, 0.4972, 0.5555], ["Ga", 0.5, 0.8319, 0.5537], ["Ga", 0.4997, 0.3344, 0.554], ["Ga", 0.6663, 0.667, 0.5551], ["Ga", 0.8324, 0.9992, 0.5559], ["Ga", 0.6664, 0.166, 0.5547], ["Ga", 0.8342, 0.5012, 0.5546], ["Ga", 1.0, 0.8331, 0.5554], ["Ga", 0.9992, 0.3317, 0.556], ["N", 0.0, 0.5, 0.5408], ["N", 0.1667, 0.8333, 0.5408], ["N", 0.0, 0.0, 0.5408], ["N", 0.1667, 0.3333, 0.5408], ["N", 0.3333, 0.6667, 0.5408], ["N", 0.3333, 0.1667, 0.5408], ["N", 0.5, 0.5, 0.5408], ["N", 0.6667, 0.8333, 0.5408], ["N", 0.5, 0.0, 0.5408], ["N", 0.6667, 0.3333, 0.5408], ["N", 0.8333, 0.6667, 0.5408], ["N", 0.8333, 0.1667, 0.5408], ["Ga", 0.0, 0.5, 0.4981], ["Ga", 0.1667, 0.8333, 0.4981], ["Ga", 0.0, 0.0, 0.4981], ["Ga", 0.1667, 0.3333, 0.4981], ["Ga", 0.3333, 0.6667, 0.4981], ["Ga", 0.3333, 0.1667, 0.4981], ["Ga", 0.5, 0.5, 0.4981], ["Ga", 0.6667, 0.8333, 0.4981], ["Ga", 0.5, 0.0, 0.4981], ["Ga", 0.6667, 0.3333, 0.4981], ["Ga", 0.8333, 0.6667, 0.4981], ["Ga", 0.8333, 0.1667, 0.4981], ["N", 0.1667, 0.6667, 0.4842], ["N", 0.3333, 1.0, 0.4842], ["N", 0.1667, 0.1667, 0.4842], ["N", 0.3333, 0.5, 0.4842], ["N", 0.5, 0.8333, 0.4842], ["N", 0.5, 0.3333, 0.4842], ["N", 0.6667, 0.6667, 0.4842], ["N", 0.8333, 1.0, 0.4842], ["N", 0.6667, 0.1667, 0.4842], ["N", 0.8333, 0.5, 0.4842], ["N", 0.0, 0.8333, 0.4842], ["N", 1.0, 0.3333, 0.4842], ["Ga", 0.1667, 0.6667, 0.4416], ["Ga", 0.3333, 1.0, 0.4416], ["Ga", 0.1667, 0.1667, 0.4416], ["Ga", 0.3333, 0.5, 0.4416], ["Ga", 0.5, 0.8333, 0.4416], ["Ga", 0.5, 0.3333, 0.4416], ["Ga", 0.6667, 0.6667, 0.4416], ["Ga", 0.8333, 1.0, 0.4416], ["Ga", 0.6667, 0.1667, 0.4416], ["Ga", 0.8333, 0.5, 0.4416], ["Ga", 0.0, 0.8333, 0.4416], ["Ga", 1.0, 0.3333, 0.4416], ["N", 0.0, 0.5, 0.4276], ["N", 0.1667, 0.8333, 0.4276], ["N", 0.0, 0.0, 0.4276], ["N", 0.1667, 0.3333, 0.4276], ["N", 0.3333, 0.6667, 0.4276], ["N", 0.3333, 0.1667, 0.4276], ["N", 0.5, 0.5, 0.4276], ["N", 0.6667, 0.8333, 0.4276], ["N", 0.5, 0.0, 0.4276], ["N", 0.6667, 0.3333, 0.4276], ["N", 0.8333, 0.6667, 0.4276], ["N", 0.8333, 0.1667, 0.4276], ["Ga", 0.0, 0.5, 0.385], ["Ga", 0.1667, 0.8333, 0.385], ["Ga", 0.0, 0.0, 0.385], ["Ga", 0.1667, 0.3333, 0.385], ["Ga", 0.3333, 0.6667, 0.385], ["Ga", 0.3333, 0.1667, 0.385], ["Ga", 0.5, 0.5, 0.385], ["Ga", 0.6667, 0.8333, 0.385], ["Ga", 0.5, 0.0, 0.385], ["Ga", 0.6667, 0.3333, 0.385], ["Ga", 0.8333, 0.6667, 0.385], ["Ga", 0.8333, 0.1667, 0.385], ["N", 0.1667, 0.6667, 0.371], ["N", 0.3333, 1.0, 0.371], ["N", 0.1667, 0.1667, 0.371], ["N", 0.3333, 0.5, 0.371], ["N", 0.5, 0.8333, 0.371], ["N", 0.5, 0.3333, 0.371], ["N", 0.6667, 0.6667, 0.371], ["N", 0.8333, 1.0, 0.371], ["N", 0.6667, 0.1667, 0.371], ["N", 0.8333, 0.5, 0.371], ["N", 0.0, 0.8333, 0.371], ["N", 1.0, 0.3333, 0.371], ["H", 0.3333, 1.0, 0.3488], ["H", 0.1667, 0.1667, 0.3488], ["H", 0.3333, 0.5, 0.3488], ["H", 0.5, 0.8333, 0.3488], ["H", 0.6667, 0.6667, 0.3488], ["H", 0.6667, 0.1667, 0.3488], ["H", 0.8333, 0.5, 0.3488], ["H", 0.0, 0.8333, 0.3488], ["H", 1.0, 0.3333, 0.3488], ["Ga", 0.0038, 0.5059, 0.9986], ["Ga", 0.176, 0.8384, 0.0007], ["Ga", 0.0052, 0.0044, 0.0014], ["Ga", 0.1676, 0.3367, 0.9993], ["Ga", 0.3439, 0.6668, 0.9984], ["Ga", 0.3365, 0.1696, 0.002], ["Ga", 0.5084, 0.5017, 0.001], ["Ga", 0.6731, 0.8364, 0.9995], ["Ga", 0.5041, 0.0046, 0.0004], ["Ga", 0.6736, 0.3361, 0.0003], ["Ga", 0.843, 0.6728, 0.9997], ["Ga", 0.8342, 0.1651, 0.0017], ["N", 0.1757, 0.6685, 0.0125], ["N", 0.3385, 0.0033, 0.015], ["N", 0.17, 0.1721, 0.0141], ["N", 0.3377, 0.499, 0.0138], ["N", 0.5063, 0.8375, 0.0129], ["N", 0.5058, 0.3334, 0.0141], ["N", 0.6763, 0.6724, 0.0142], ["N", 0.8367, 0.0007, 0.0149], ["N", 0.6692, 0.1684, 0.0151], ["N", 0.8378, 0.5057, 0.0139], ["N", 0.0089, 0.838, 0.0144], ["N", 0.0001, 0.337, 0.0132], ["Ga", 0.1681, 0.6665, 0.0558], ["Ga", 0.334, 0.0001, 0.057], ["Ga", 0.1668, 0.1678, 0.0567], ["Ga", 0.3336, 0.4998, 0.0562], ["Ga", 0.5009, 0.8339, 0.056], ["Ga", 0.5012, 0.3335, 0.0567], ["Ga", 0.6686, 0.6679, 0.0565], ["Ga", 0.8331, 0.9995, 0.0569], ["Ga", 0.6666, 0.1668, 0.0569], ["Ga", 0.8339, 0.501, 0.0564], ["Ga", 0.0009, 0.8336, 0.0567], ["Ga", 1.0, 0.3342, 0.0561], ["N", 0.0, 0.5, 0.0705], ["N", 0.1667, 0.8333, 0.0705], ["N", 0.0, 0.0, 0.0705], ["N", 0.1667, 0.3333, 0.0705], ["N", 0.3333, 0.6667, 0.0705], ["N", 0.3333, 0.1667, 0.0705], ["N", 0.5, 0.5, 0.0705], ["N", 0.6667, 0.8333, 0.0705], ["N", 0.5, 0.0, 0.0705], ["N", 0.6667, 0.3333, 0.0705], ["N", 0.8333, 0.6667, 0.0705], ["N", 0.8333, 0.1667, 0.0705], ["Ga", 0.0, 0.5, 0.1132], ["Ga", 0.1667, 0.8333, 0.1132], ["Ga", 0.0, 0.0, 0.1132], ["Ga", 0.1667, 0.3333, 0.1132], ["Ga", 0.3333, 0.6667, 0.1132], ["Ga", 0.3333, 0.1667, 0.1132], ["Ga", 0.5, 0.5, 0.1132], ["Ga", 0.6667, 0.8333, 0.1132], ["Ga", 0.5, 0.0, 0.1132], ["Ga", 0.6667, 0.3333, 0.1132], ["Ga", 0.8333, 0.6667, 0.1132], ["Ga", 0.8333, 0.1667, 0.1132], ["N", 0.1667, 0.6667, 0.1271], ["N", 0.3333, 1.0, 0.1271], ["N", 0.1667, 0.1667, 0.1271], ["N", 0.3333, 0.5, 0.1271], ["N", 0.5, 0.8333, 0.1271], ["N", 0.5, 0.3333, 0.1271], ["N", 0.6667, 0.6667, 0.1271], ["N", 0.8333, 1.0, 0.1271], ["N", 0.6667, 0.1667, 0.1271], ["N", 0.8333, 0.5, 0.1271], ["N", 0.0, 0.8333, 0.1271], ["N", 1.0, 0.3333, 0.1271], ["Ga", 0.1667, 0.6667, 0.1698], ["Ga", 0.3333, 1.0, 0.1698], ["Ga", 0.1667, 0.1667, 0.1698], ["Ga", 0.3333, 0.5, 0.1698], ["Ga", 0.5, 0.8333, 0.1698], ["Ga", 0.5, 0.3333, 0.1698], ["Ga", 0.6667, 0.6667, 0.1698], ["Ga", 0.8333, 1.0, 0.1698], ["Ga", 0.6667, 0.1667, 0.1698], ["Ga", 0.8333, 0.5, 0.1698], ["Ga", 0.0, 0.8333, 0.1698], ["Ga", 1.0, 0.3333, 0.1698], ["N", 0.0, 0.5, 0.1837], ["N", 0.1667, 0.8333, 0.1837], ["N", 0.0, 0.0, 0.1837], ["N", 0.1667, 0.3333, 0.1837], ["N", 0.3333, 0.6667, 0.1837], ["N", 0.3333, 0.1667, 0.1837], ["N", 0.5, 0.5, 0.1837], ["N", 0.6667, 0.8333, 0.1837], ["N", 0.5, 0.0, 0.1837], ["N", 0.6667, 0.3333, 0.1837], ["N", 0.8333, 0.6667, 0.1837], ["N", 0.8333, 0.1667, 0.1837], ["Ga", 0.0, 0.5, 0.2263], ["Ga", 0.1667, 0.8333, 0.2263], ["Ga", 0.0, 0.0, 0.2263], ["Ga", 0.1667, 0.3333, 0.2263], ["Ga", 0.3333, 0.6667, 0.2263], ["Ga", 0.3333, 0.1667, 0.2263], ["Ga", 0.5, 0.5, 0.2263], ["Ga", 0.6667, 0.8333, 0.2263], ["Ga", 0.5, 0.0, 0.2263], ["Ga", 0.6667, 0.3333, 0.2263], ["Ga", 0.8333, 0.6667, 0.2263], ["Ga", 0.8333, 0.1667, 0.2263], ["N", 0.1667, 0.6667, 0.2403], ["N", 0.3333, 1.0, 0.2403], ["N", 0.1667, 0.1667, 0.2403], ["N", 0.3333, 0.5, 0.2403], ["N", 0.5, 0.8333, 0.2403], ["N", 0.5, 0.3333, 0.2403], ["N", 0.6667, 0.6667, 0.2403], ["N", 0.8333, 1.0, 0.2403], ["N", 0.6667, 0.1667, 0.2403], ["N", 0.8333, 0.5, 0.2403], ["N", 0.0, 0.8333, 0.2403], ["N", 1.0, 0.3333, 0.2403], ["H", 0.3333, 1.0, 0.2625], ["H", 0.1667, 0.1667, 0.2625], ["H", 0.3333, 0.5, 0.2625], ["H", 0.5, 0.8333, 0.2625], ["H", 0.6667, 0.6667, 0.2625], ["H", 0.6667, 0.1667, 0.2625], ["H", 0.8333, 0.5, 0.2625], ["H", 0.0, 0.8333, 0.2625], ["H", 1.0, 0.3333, 0.2625], ["O", 0.9519, 0.5264, 0.8716], ["O", 0.0135, 0.9439, 0.7463], ["O", 0.7899, 0.1234, 0.9627], ["Ta", 0.645, 0.4765, 0.673], ["Ta", 0.1798, 0.3676, 0.9203], ["Be", 0.3975, 0.9891, 0.7808], ["Be", 0.7352, 0.5895, 0.8955], ["O", 0.6491, 0.0206, 0.9081], ["O", 0.7125, 0.4437, 0.9016], ["O", 0.7864, 0.4939, 0.6994], ["Ta", 0.1737, 0.5738, 0.6779], ["Be", 0.8554, 0.4207, 0.9443], ["O", 0.8649, 0.3563, 0.7557], ["Be", 0.5684, 0.7443, 0.7152], ["O", 0.204, 0.4309, 0.6936], ["O", 0.9854, 0.951, 0.6542], ["O", 0.0551, 0.2921, 0.7493], ["Ta", 0.5996, 0.9725, 0.6733], ["Be", 0.3248, 0.916, 0.6686], ["O", 0.0374, 0.5156, 0.6501], ["O", 0.0324, 0.3741, 0.8061], ["O", 0.7455, 0.181, 0.81], ["O", 0.6114, 0.6398, 0.8273], ["O", 0.5503, 0.5144, 0.9628], ["O", 0.8356, 0.3192, 0.9175], ["Ta", 0.0766, 0.7734, 0.8135], ["O", 0.4104, 0.1373, 0.8572], ["O", 0.5097, 0.9472, 0.7886], ["O", 0.711, 0.2824, 0.8625], ["O", 0.6867, 0.9033, 0.8097], ["O", 0.7972, 0.5934, 0.7548], ["O", 0.1049, 0.2016, 0.9016], ["Be", 0.0701, 0.2766, 0.6848], ["O", 0.7478, 0.1078, 0.6519], ["Be", 0.089, 0.0535, 0.8916], ["Be", 0.4388, 0.5649, 0.7638], ["O", 0.346, 0.8251, 0.8911], ["O", 0.7139, 0.3276, 0.9613], ["O", 0.5312, 0.4869, 0.7785], ["Ta", 0.6358, 0.8933, 0.7697], ["O", 0.5008, 0.031, 0.9599], ["O", 0.379, 0.4562, 0.7382], ["Be", 0.6706, 0.7948, 0.8332], ["Ta", 0.6795, 0.154, 0.9377], ["O", 0.9802, 0.7822, 0.7001], ["Be", 0.9372, 0.9383, 0.7799], ["O", 0.9792, 0.9938, 0.9619], ["O", 0.6705, 0.2205, 0.7112], ["O", 0.2847, 0.9805, 0.8048], ["Ta", 0.5088, 0.6213, 0.9361], ["Ta", 0.54, 0.8777, 0.8816], ["Be", 0.0471, 0.6984, 0.9469], ["O", 0.6979, 0.7073, 0.7104], ["O", 0.0446, 0.5698, 0.7104], ["O", 0.2749, 0.2114, 0.7598], ["O", 0.9418, 0.3023, 0.6924], ["O", 0.5007, 0.1622, 0.9151], ["O", 0.6447, 0.3711, 0.8164], ["O", 0.4374, 0.9164, 0.6453], ["O", 0.6617, 0.3615, 0.6472], ["Ta", 0.8473, 0.7538, 0.7341], ["Ta", 0.8563, 0.8427, 0.9395], ["O", 0.2002, 0.023, 0.9102], ["O", 0.9025, 0.7165, 0.9587], ["Be", 0.8302, 0.3995, 0.8878], ["O", 0.1566, 0.5097, 0.9029], ["O", 0.6033, 0.8133, 0.6522], ["O", 0.5145, 0.4121, 0.8646], ["Ta", 0.1542, 0.6669, 0.8835], ["O", 0.0058, 0.8879, 0.8031], ["Be", 0.4775, 0.6537, 0.6627], ["O", 0.3289, 0.2105, 0.6472], ["Ta", 0.2679, 0.1065, 0.8318], ["Ta", 0.4721, 0.1644, 0.7184], ["Be", 0.4163, 0.3532, 0.7538], ["O", 0.1062, 0.2375, 0.6523], ["O", 0.3719, 0.4417, 0.9191], ["O", 0.6984, 0.8465, 0.8653], ["O", 0.1284, 0.7879, 0.8528], ["O", 0.9895, 0.538, 0.9591], ["O", 0.2052, 0.9344, 0.6513], ["Ta", 0.1762, 0.0958, 0.6699], ["Ta", 0.1017, 0.15, 0.7453], ["O", 0.3184, 0.1478, 0.962], ["Ta", 0.8555, 0.3749, 0.7144], ["O", 0.546, 0.3256, 0.7467], ["O", 0.6309, 0.9081, 0.7082], ["O", 0.2262, 0.7689, 0.6858], ["O", 0.4113, 0.0455, 0.75], ["Be", 0.6217, 0.0113, 0.8169], ["O", 0.9232, 0.9186, 0.9016], ["O", 0.6867, 0.8163, 0.9585], ["O", 0.3439, 0.5569, 0.7912], ["O", 0.442, 0.6427, 0.696], ["O", 0.5186, 0.7232, 0.7501], ["O", 0.7571, 0.0733, 0.7563], ["O", 0.3396, 0.2931, 0.82], ["O", 0.8223, 0.6816, 0.8703], ["Be", 0.9266, 0.7991, 0.6684], ["O", 0.325, 0.6287, 0.6492], ["O", 0.5016, 0.3392, 0.6941], ["O", 0.3936, 0.6587, 0.9603], ["O", 0.7824, 0.8345, 0.7654], ["O", 0.8207, 0.6662, 0.6521], ["O", 0.5234, 0.5389, 0.6516], ["O", 0.2297, 0.6049, 0.8464], ["Be", 0.7142, 0.2835, 0.8271], ["O", 0.9793, 0.0986, 0.7826], ["Ta", 0.3174, 0.0213, 0.9368], ["Be", 0.3475, 0.4984, 0.7097], ["Be", 0.8075, 0.811, 0.8787], ["Ta", 0.5586, 0.2849, 0.8807], ["O", 0.5472, 0.9634, 0.8469], ["Be", 0.0819, 0.7217, 0.7016], ["Ta", 0.5338, 0.4519, 0.8208], ["O", 0.1625, 0.6888, 0.7903], ["O", 0.2769, 0.0895, 0.7023], ["O", 0.7007, 0.6759, 0.917], ["O", 0.0867, 0.1566, 0.7026], ["O", 0.9126, 0.6136, 0.821], ["O", 0.0766, 0.7115, 0.914], ["O", 0.141, 0.3419, 0.96], ["Be", 0.8997, 0.6165, 0.8548], ["Be", 0.647, 0.4669, 0.7605], ["O", 0.46, 0.0208, 0.6897], ["Ta", 0.9017, 0.2323, 0.7785], ["Ta", 0.1931, 0.5511, 0.8083], ["O", 0.4907, 0.7055, 0.9013], ["O", 0.192, 0.8466, 0.9599], ["O", 0.1247, 0.056, 0.857]]}, "definitions": "The barrier for holes is the channel's valence edge less the insulator's, and that for electrons is the insulator's conduction edge less the channel's. By our own rule, the glass's valence edge passes over one filled level for every 20 anions, which in oxides usually puts it 0.2 to 0.7 eV under the highest, and with nitrogen can put it further. Its conduction edge passes over up to as many empty levels that are spread over fewer than ten atoms.", "run_times": ["r²SCAN and HSE06 on the channel's crystal (4 atoms): 11 s on 16 vCPUs (Intel Xeon).", "melt, quench and vibrations of the glass with PET-MAD, 6 runs (110 atoms): 1,181 to 3,179 s each on 4 vCPUs (AMD EPYC, Intel Xeon).", "r²SCAN relaxation of the glass in the DFT code, 6 runs (110 atoms): 138 to 606 s each on 16 vCPUs (AMD EPYC, Intel Xeon).", "levels of the glass in the DFT code, once with HSE06 and twice with dielectric-dependent PBE0, 6 runs (110 atoms): 315 to 373 s each on 16 vCPUs (AMD EPYC, Intel Xeon).", "melt and quench of the insulator on the channel with PET-MAD, 10 runs (298 atoms): 707 to 2,955 s each on 16 vCPUs (AMD EPYC, Intel Xeon).", "r²SCAN relaxation of the stack in the DFT code, 10 runs (388 atoms): 319 to 701 s each on 16 vCPUs (AMD EPYC, Intel Xeon)."]}